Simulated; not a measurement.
{"formula": "YSnF7", "space_group": "P2_1", "property": "electronic permittivity and Born charges", "method": {"name": "HSE06 perturbation theory, with the ions held, on the structure from r²SCAN", "program": "dft", "known_error": "In our tests of HSE06 on 19 crystals without moments, the electronic permittivity was typically 2% from the measured one, and at worst 35% too low."}, "notes": ["The indices and the reflectance, at normal incidence, hold well below the gap and above the vibrations, and the polarisability is by Clausius and Mossotti's relation. A single permittivity is a mean over directions, and the single index and the reflectance follow from the mean electronic permittivity. The principal indices are listed lowest first, and the birefringence is their spread.", "Tensors have x along a and y in the plane of a and b, and a Born tensor is that of the atom at its site's listed position, with a row for each direction of the field. An element's sites are numbered in the structure's order.", "The structure's stability wasn't tested in HSE06.", "The values leave out spin–orbit coupling.", "The remaining notes are on the crystal's structure and ground state.", "A real form can lie above another if it is made at high pressure or temperature. DFT can also misrank two forms, as r²SCAN puts rutile above anatase, and hcp Co above bcc.", "The gap of a halide in r²SCAN is typically 25 to 35% too narrow, by our tests."], "caution": "The crystal's structure or ground state is in some doubt; see the notes after the results.", "structure": {"cell": {"a": 5.962, "b": 5.681, "c": 8.134, "beta": 102.74}, "sites": [["Y", "2a", 0.1563, 0, 0.1884], ["Sn", "2a", 0.3123, -0.0084, 0.7258], ["F", "2a", 0.0553, 0.2149, 0.706], ["F", "2a", 0.0384, 0.2972, 0.0192], ["F", "2a", 0.1074, 0.7143, 0.708], ["F", "2a", 0.2666, 0.9982, 0.4797], ["F", "2a", 0.3691, 0.991, 0.973], ["F", "2a", 0.4546, 0.7439, 0.2591], ["F", "2a", 0.4339, 0.2673, 0.2674]], "relaxed_in": "r²SCAN", "starting_structure": "a measured one from the Crystallography Open Database"}, "values": {"electronic_permittivity": 2.09, "refractive_index": 1.45, "principal_refractive_indices": [1.44, 1.447, 1.45], "birefringence": 0.01, "reflectance_below_the_gap": 0.033, "electronic_polarisability_Å3_per_formula_unit": 8.55, "electronic_permittivity_tensor": [[2.07, 0, 0], [0, 2.09, 0], [0, 0, 2.1]], "born_charges_e": [{"site": "Y", "mean": 3.87, "tensor": [[3.73, 0.07, 0.05], [0.01, 3.93, 0.04], [0.01, -0.04, 3.95]]}, {"site": "Sn", "mean": 3.92, "tensor": [[3.97, 0.07, -0.07], [-0.05, 3.91, 0], [-0.03, -0.02, 3.89]]}, {"site": "F1", "mean": -1.08, "tensor": [[-1.25, 0.57, 0.12], [0.6, -1.24, -0.09], [0.11, -0.1, -0.74]]}, {"site": "F2", "mean": -1.2, "tensor": [[-0.85, 0.31, -0.26], [0.31, -1.38, 0.64], [-0.22, 0.6, -1.37]]}, {"site": "F3", "mean": -1.09, "tensor": [[-1.25, -0.59, 0.14], [-0.58, -1.27, 0.09], [0.13, 0.09, -0.74]]}, {"site": "F4", "mean": -1.14, "tensor": [[-0.69, -0.01, 0.01], [0.01, -0.67, 0.01], [0.02, 0.02, -2.06]]}, {"site": "F5", "mean": -1.02, "tensor": [[-0.9, 0, 0.31], [0, -0.69, -0.01], [0.29, -0.01, -1.47]]}, {"site": "F6", "mean": -1.13, "tensor": [[-1.36, 0.65, -0.15], [0.69, -1.31, 0.15], [-0.15, 0.15, -0.73]]}, {"site": "F7", "mean": -1.14, "tensor": [[-1.4, -0.67, -0.15], [-0.67, -1.28, -0.14], [-0.16, -0.16, -0.73]]}]}, "ground_state": {"method": "r²SCAN", "program": "dft", "energy_above_hull_meV_per_atom": 8, "magnetic_order": "none"}, "notes_on_the_results": {"notes": ["The remaining notes are on the crystal's structure and ground state.", "The crystal lies 8 meV per atom above another structure of this formula, one from the Materials Project in space group P2_1/c."]}, "run_times": {"this_property": ["HSE06 single point (18 atoms, 12 k-points): 19 s on 16 vCPUs (AMD EPYC).", "HSE06 DFPT permittivity and Born charges with their ground state (18 atoms, 12 k-points): 4.2 min on 16 vCPUs (AMD EPYC).", "Together these used 72 vCPU-minutes."]}}